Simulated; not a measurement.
{"material": "amorphous ZrO₂", "defect": "Cr in place of Zr", "method": "These results are calculated by density functional theory, in the hybrid HSE06 unless a key names another functional. The film is modelled by 6 periodic cells, with no surface, which were chosen from 12 for a low energy and a wide gap. First the learned potential PET-MAD-S 1.6 quenched them from the melt at about 70 K/ps, with springs to keep hot anions from pairing. r²SCAN then aged each by keeping whichever of over 100 local disturbances lowered it, and r²SCAN+rVV10 relaxed it to zero stress. Plain r²SCAN then relaxed its atoms once more. Each site is a random Zr atom of a cell. The film only relaxes about the defect, and isn't melted or annealed with it, so an impurity that was there during growth may be bonded otherwise. Our plane-wave PAW DFT code relaxed each charge at fixed volume and spin, first in r²SCAN (500 eV) from distorted starts and from the neighbouring charges' structures, and then in HSE06 (450 eV) from the best of those, and at some sites also from the bond that two holes make in the cell with nothing added, at Γ. Spin–orbit coupling and zero-point motion are left out. Charged cells have Kumagai and Oba's correction, and vertical levels that of Gake et al., both in our own code, with the film's dielectric constants from perturbation theory in r²SCAN, at Γ in one to three of its cells. A carrier that is trapped away from the defect gets a point charge of its own, even in a neutral cell. Where such a neutral has one pair and no spin, the defect's point charge is shifted by the dipole of the ions' moves. With a distant carrier the correction is rough, and can be off by more than the error stated below.", "known_error": "In our tests, mostly on vacancies, H and main-group guests in oxides and nitrides, a site's thermodynamic level in HSE06 moved by 0.05 eV in VASP at the same structures (root mean square), by 0.2 in a cell four times as large, and by 0.2 with 60% more starts, which moved a mean of six sites by 0.1. Most hardly moved, and a few by 1 eV or more. Those starts moved HSE06's vertical levels by 0.4 eV, and formation energies in both HSE06 and r²SCAN by 0.2, apart from two sites in Si₃N₄. Where we compared them, HSE06's gaps of such cells lay from about 1.5 eV under measured ones (SiO₂ and AlN) to about 1 over (Nb₂O₅), so whether a level near an edge is in a real film's gap isn't settled.", "check_against_measurements": "In HSE06, eleven vertical levels in amorphous oxides were 0.9 eV from measured absorption, photoemission and detrapping energies (root mean square), which misses our bar of 0.6, though an absorption also has the attraction that these leave out. The error in a change was 1.2 eV, against 2.1 for predicting none. HSE06's thermodynamic levels in two silicate glasses failed against redox potentials in melts: under 80% of pairs were in order, and changes were worse than predicting none. A melt compensates each charge and these cells don't, and the errors follow the defect's charge, by about 1 eV for each unit.", "definitions": "A level is the Fermi level at which two relaxed charges are equal in energy, whatever barrier lies between them. A vertical level keeps the atoms of its first charge, and has no attraction between electron and hole. Each method's edges are its own highest filled and lowest empty levels of the same cell with nothing added. They can be tail states, and they and the film's own traps can lie on the miscoordinated atoms that a fast quench leaves. U is the level at which a charge gains an electron less that at which it loses one. It is given only at sites where every carrier is on or beside the defect, and the spin on the Cr changes in both steps with no bond between anions made or broken, so its mean needn't be the difference of the mean levels. A carrier counts as spread if under about half of it lies in a sphere of 15 atoms' volume. So small a cell can't hold a shallow, hydrogen-like state. A state with no unpaired electron is spin-restricted. Each method has its own state of each charge, which is the lowest that it found before any correction, except that one with a spread carrier has to be 0.7 eV lower to count, and one with a carrier trapped elsewhere 0.5 eV. Charges that weren't tried can be lower, as the film itself can trap further carriers. A bond is any contact within 0.45 Å of the covalent radii's sum that no third atom bridges at over 80°. But two cations, or two anions, that have two N or O neighbours in common count as bonded only if they share a filled orbital near the gap. Formation energies have the Fermi level at the method's own valence edge, and exchange atoms with bcc Cr and ω-Zr. They leave out what the glass itself gained, where undoing the defect shows a gain. If the Cr held all the change, its formal valence would be the charge plus 4. An atom's spin or share is that in its Voronoi cell. Where a state lists contacts between the film's cations, two that have an N or O neighbour in common appear only if they share a filled orbital near the gap. A real bond can be missing from that list.", "charges_tried": ["+2", "+1", "0", "−1", "−2"], "site": "4 of 6", "place_angstrom": [8.26, 3.01, 4.91], "bonds_of_the_Zr_that_was_there_in_r2scan": "O at 2.03, O at 2.03, O at 2.08, O at 2.13, O at 2.17, O at 2.27, O at 2.37 Å", "the_host_cells_atoms_by_number_of_bonds_in_r2scan": {"O": {"2": 1, "3": 39, "4": 31, "5": 1}, "Zr": {"5": 1, "6": 10, "7": 18, "8": 6, "9": 1}}, "structure_before_relaxing_made_from_the_r2scan_host": {"lattice_angstrom": [[11.041, -0.107, 0.122], [-0.105, 10.782, 0.028], [0.122, 0.026, 10.953]], "positions_angstrom": {"O1": [5.51, 8.08, 8.32], "O2": [8.86, 9.59, 6.84], "O3": [7.61, 2.28, 3.08], "O4": [1.16, 2.98, 8.62], "O5": [11.15, 0.5, 3.02], "O6": [10.38, 8.75, 3.16], "O7": [1.52, 3.02, 2.98], "O8": [6.47, 6.99, 5.69], "O9": [3.62, 4.67, 4.07], "O10": [1.68, 5.75, 6.64], "O11": [10.13, 2.62, 3.97], "O12": [0.01, 10.02, 5.31], "O13": [8.97, 2.96, 6.81], "O14": [3.44, 6.19, 1.74], "O15": [5.95, 10.81, 1.0], "O16": [10.96, 1.45, 0.61], "O17": [1.36, 7.7, 2.43], "O18": [6.65, 10.37, 7.87], "O19": [3.98, 9.47, 10.57], "O20": [6.3, 4.5, 7.44], "O21": [0.98, 7.93, 10.6], "O22": [0.72, 5.46, 1.34], "O23": [4.55, 5.43, 10.55], "O24": [4.47, 9.23, 6.11], "O25": [5.47, 8.26, 1.84], "O26": [9.02, 11.32, 9.09], "O27": [6.74, 1.75, 6.03], "O28": [7.2, 5.17, 1.77], "O29": [3.93, 6.95, 5.13], "O30": [5.68, 6.32, 3.46], "O31": [2.52, 0.99, 10.52], "O32": [7.64, -1.32, 10.39], "O33": [5.76, 2.84, 0.75], "O34": [9.82, 8.29, 8.94], "O35": [1.56, 7.88, 5.03], "O36": [2.75, 9.08, 8.3], "O37": [1.91, 10.08, 1.52], "O38": [4.08, 3.5, 6.29], "O39": [7.22, 4.72, 9.86], "O40": [0.88, 5.55, 4.19], "O41": [8.94, 8.22, 0.98], "O42": [7.56, 8.13, 3.37], "O43": [6.88, 9.59, 5.28], "O44": [6.84, 4.45, 4.73], "O45": [9.06, 0.79, 5.12], "O46": [0.67, 7.89, 7.31], "O47": [8.34, 10.53, 2.71], "O48": [5.5, -0.41, 3.36], "O49": [9.83, 6.15, 10.54], "O50": [5.21, 0.97, 9.47], "O51": [3.99, 3.34, 8.91], "O52": [4.86, 1.91, 4.15], "O53": [9.47, 3.35, 9.7], "O54": [9.57, 6.08, 2.7], "O55": [1.84, 5.56, 9.3], "O56": [7.26, 2.23, 8.6], "O57": [9.19, 7.46, 5.36], "O58": [6.47, 7.07, 10.67], "O59": [8.13, 1.59, 0.54], "O60": [2.18, 0.72, 4.27], "O61": [10.13, 5.5, 7.65], "O62": [3.83, 1.21, 1.72], "O63": [4.37, 0.84, 7.04], "O64": [9.39, 4.86, 4.84], "O65": [3.43, 8.74, 3.34], "O66": [2.5, 3.34, 0.59], "O67": [1.54, 2.87, 5.88], "O68": [10.7, 0.94, 7.19], "O69": [9.55, 3.51, 1.63], "O70": [7.68, 6.7, 8.24], "O71": [0.52, 10.59, 9.18], "O72": [4.08, 5.98, 7.49], "Zr73": [10.72, 9.62, 7.65], "Zr74": [2.8, 7.58, 6.77], "Zr75": [7.3, 9.25, 1.59], "Zr76": [3.0, 2.78, 4.47], "Zr77": [8.45, 4.33, 8.25], "Zr78": [0.15, 6.69, 9.0], "Zr79": [5.44, 2.51, 7.7], "Zr80": [7.26, 0.61, 10.04], "Zr81": [8.38, 7.53, 10.12], "Zr82": [1.66, 1.44, 1.62], "Zr83": [7.89, 3.7, 0.48], "Zr84": [10.78, 4.38, 3.03], "Zr85": [10.85, 1.71, 9.5], "Zr86": [5.32, 11.05, 5.41], "Zr87": [4.04, 9.83, 1.67], "Zr88": [5.87, 1.57, 2.38], "Zr89": [5.1, 5.24, 5.52], "Zr90": [5.41, 8.26, 4.19], "Zr91": [10.85, 6.29, 5.84], "Zr92": [1.23, 9.45, 3.61], "Zr93": [1.96, 9.71, 10.28], "Zr94": [7.88, 6.15, 3.91], "Zr95": [2.4, 4.1, 7.58], "Zr96": [9.0, 9.47, 4.52], "Zr97": [2.4, 5.25, 0.23], "Zr98": [5.48, 6.19, 1.32], "Zr99": [2.59, 6.54, 3.58], "Zr100": [0.26, 1.38, 5.06], "Zr101": [9.49, 1.45, 2.2], "Zr102": [7.15, 8.35, 7.05], "Zr103": [4.1, 2.28, 10.67], "Zr104": [10.69, 7.28, 1.55], "Zr105": [8.44, 0.9, 7.16], "Zr106": [4.62, 9.93, 8.41], "Zr107": [5.67, 6.0, 8.92], "Cr108": [8.26, 3.01, 4.91]}}, "gap_in_hse06_ev": 4.98, "gap_in_r2scan_ev": 3.82, "levels": [{"charges": "+2/+1", "above_valence_edge_in_hse06_ev": null, "below_conduction_edge_in_hse06_ev": null, "notes_on_hse06": ["Here there is no value, as at charge +1 two holes may do better in the bond that they make in the cell with nothing added, which the search didn't settle."]}, {"charges": "+1/0", "above_valence_edge_in_hse06_ev": null, "below_conduction_edge_in_hse06_ev": null, "notes_on_hse06": ["Here there is no value, as at charge +1 two holes may do better in the bond that they make in the cell with nothing added, which the search didn't settle."]}, {"charges": "0/−1", "above_valence_edge_in_hse06_ev": 1.44, "below_conduction_edge_in_hse06_ev": 3.54, "above_valence_edge_in_r2scan_ev": 1.09}, {"charges": "−1/−2", "above_valence_edge_in_hse06_ev": 3.87, "below_conduction_edge_in_hse06_ev": 1.11, "above_valence_edge_in_r2scan_ev": 3.38}, {"charges": "+2/0", "above_valence_edge_in_hse06_ev": 1.19, "below_conduction_edge_in_hse06_ev": 3.78, "above_valence_edge_in_r2scan_ev": 0.3, "notes_on_hse06": ["Here a carrier lies mainly on the film's atoms beyond the defect's first neighbours at charge +2, in a trap that the film has anyway or that the defect made."]}], "vertical_levels": [{"from_charge": "0", "to_charge": "+1", "above_valence_edge_in_hse06_ev": -0.04, "below_conduction_edge_in_hse06_ev": 5.02, "notes_on_hse06": ["Here it lies within the valence band."]}, {"from_charge": "0", "to_charge": "−1", "above_valence_edge_in_hse06_ev": 2.98, "below_conduction_edge_in_hse06_ev": 1.99}, {"from_charge": "−1", "to_charge": "0", "above_valence_edge_in_hse06_ev": 0.34, "below_conduction_edge_in_hse06_ev": 4.64}, {"from_charge": "−1", "to_charge": "−2", "above_valence_edge_in_hse06_ev": 5.21, "below_conduction_edge_in_hse06_ev": -0.24, "notes_on_hse06": ["Here it lies within the conduction band."]}, {"from_charge": "−2", "to_charge": "−1", "above_valence_edge_in_hse06_ev": 2.4, "below_conduction_edge_in_hse06_ev": 2.58}], "u_by_charge_in_hse06_ev": {"−1": 2.43}, "states_in_hse06": [{"charge": "+2", "unpaired_electrons": 2, "carriers": "some trapped elsewhere in the film", "lowest_of_the_charges_tried_at_fermi_levels": "unknown, as one charge has no reliable energy", "formation_energy_in_r2scan_ev": 4.85, "correction_included_in_hse06_ev": 0.09, "bonds_of_the_added_Cr": "O at 1.78, O at 1.81, O at 1.85, O at 1.88, O at 2.07 Å", "new_bonds_between_anions": ["O6–O17 at 1.46 Å"], "atoms_with_most_spin": [{"atom": "Cr108", "spin": 1.94}], "trapped_pairs": [{"what": "two holes, in a new bond", "mainly_on": [{"atom": "O6", "from_the_added_atom_angstrom": 6.2, "bonds": "O at 1.46, Zr at 2.12, Zr at 2.19, Zr at 2.82 Å"}, {"atom": "O17", "from_the_added_atom_angstrom": 6.2, "bonds": "O at 1.46, Zr at 2.10, Zr at 2.27, Zr at 2.32 Å"}]}], "other_minima": [{"uncorrected_energy_over_this_in_hse06_ev": 0.69, "unpaired_electrons": 2}, {"uncorrected_energy_over_this_in_hse06_ev": 1.42, "unpaired_electrons": 0, "carriers": "on or beside the defect"}], "unpaired_electrons_tried_in_either_method": [0, 2], "starts": {"HSE06": 3, "r²SCAN": 15}, "largest_force_ev_per_angstrom": 0.037, "relaxed_positions_of_atoms_that_moved_over_0.15_angstrom": {"O3": [7.66, 2.28, 3.29], "O6": [10.92, 8.52, 2.86], "O13": [8.79, 2.99, 6.5], "O14": [3.34, 6.34, 1.74], "O17": [1.05, 7.8, 2.48], "O27": [6.63, 1.63, 6.06], "O41": [8.87, 8.07, 0.98], "O45": [9.11, 0.63, 5.1], "O47": [8.51, 10.4, 2.69], "O57": [9.39, 7.47, 5.18], "O60": [2.24, 0.67, 4.42], "O64": [9.23, 4.74, 4.59], "O70": [7.59, 6.83, 8.21], "Zr91": [10.96, 6.43, 5.84], "Zr92": [1.46, 9.64, 3.74], "Zr94": [7.81, 6.06, 3.68], "Zr102": [6.92, 8.42, 7.06], "Zr104": [10.6, 7.06, 1.26], "Cr108": [8.29, 3.24, 4.78]}}, {"charge": "+1", "unpaired_electrons": 1, "carriers": "on or beside the defect", "lowest_of_the_charges_tried_at_fermi_levels": "unknown, as one charge has no reliable energy", "bonds_of_the_added_Cr": "O at 1.66, O at 1.74, O at 1.78, O at 1.86, O at 1.97 Å", "atoms_with_most_spin": [{"atom": "Cr108", "spin": 1.09}], "other_minima": [{"uncorrected_energy_over_this_in_hse06_ev": 1.06, "unpaired_electrons": 1, "carriers": "some trapped elsewhere in the film"}], "unpaired_electrons_tried_in_either_method": [1, 3], "starts": {"HSE06": 2, "r²SCAN": 12}, "largest_force_ev_per_angstrom": 0.02, "relaxed_positions_of_atoms_that_moved_over_0.15_angstrom": {"O3": [7.67, 2.37, 3.32], "O13": [8.69, 3.03, 6.37], "O27": [6.6, 1.54, 6.09], "O45": [9.12, 0.61, 5.07], "O56": [7.35, 2.24, 8.45], "O64": [9.27, 4.78, 4.6], "Zr91": [10.96, 6.43, 5.89], "Zr94": [7.84, 6.14, 3.75], "Zr105": [8.35, 0.82, 7.01], "Cr108": [8.36, 3.3, 4.77]}}, {"charge": "0", "unpaired_electrons": 2, "carriers": "on or beside the defect", "lowest_of_the_charges_tried_at_fermi_levels": "unknown, as one charge has no reliable energy", "formation_energy_in_r2scan_ev": 5.45, "bonds_of_the_added_Cr": "O at 1.77, O at 1.81, O at 1.85, O at 1.87, O at 2.06 Å", "atoms_with_most_spin": [{"atom": "Cr108", "spin": 1.94}], "other_minima": [{"uncorrected_energy_over_this_in_hse06_ev": 0.12, "unpaired_electrons": 2}], "unpaired_electrons_tried_in_either_method": [0, 2], "starts": {"HSE06": 2, "r²SCAN": 8}, "largest_force_ev_per_angstrom": 0.046, "relaxed_positions_of_atoms_that_moved_over_0.15_angstrom": {"O3": [7.64, 2.35, 3.28], "O13": [8.78, 3.01, 6.51], "O27": [6.64, 1.62, 6.06], "O45": [9.13, 0.61, 5.07], "O64": [9.24, 4.75, 4.61], "Zr91": [10.94, 6.41, 5.89], "Zr94": [7.82, 6.11, 3.77], "Cr108": [8.29, 3.26, 4.78]}}, {"charge": "−1", "unpaired_electrons": 3, "carriers": "on or beside the defect", "lowest_of_the_charges_tried_at_fermi_levels": "unknown, as one charge has no reliable energy", "formation_energy_in_r2scan_ev": 6.54, "correction_included_in_hse06_ev": 0.18, "bonds_of_the_added_Cr": "O at 1.93, O at 1.95, O at 2.04, O at 2.05, O at 2.05, O at 2.06 Å", "atoms_with_most_spin": [{"atom": "Cr108", "spin": 2.81}], "other_minima": [{"uncorrected_energy_over_this_in_hse06_ev": 0.28, "unpaired_electrons": 3}], "unpaired_electrons_tried_in_either_method": [1, 3], "starts": {"HSE06": 2, "r²SCAN": 11}, "largest_force_ev_per_angstrom": 0.041, "relaxed_positions_of_atoms_that_moved_over_0.15_angstrom": {"O11": [9.97, 2.72, 4.02], "O13": [8.83, 3.01, 6.67], "O28": [7.05, 5.0, 1.55], "O33": [5.74, 2.72, 0.65], "O44": [7.05, 4.42, 4.77], "O57": [9.13, 7.56, 5.49], "O64": [9.64, 5.11, 4.93], "Zr89": [5.23, 5.17, 5.44], "Zr94": [8.02, 6.19, 4.18], "Cr108": [8.12, 2.68, 4.89]}}, {"charge": "−2", "unpaired_electrons": 4, "carriers": "on or beside the defect", "lowest_of_the_charges_tried_at_fermi_levels": "unknown, as one charge has no reliable energy", "formation_energy_in_r2scan_ev": 9.92, "correction_included_in_hse06_ev": 0.5, "bonds_of_the_added_Cr": "O at 1.99, O at 2.02, O at 2.03, O at 2.16, O at 2.44, O at 2.46 Å", "atoms_with_most_spin": [{"atom": "Cr108", "spin": 3.62}], "unpaired_electrons_tried_in_either_method": [0, 2, 4], "starts": {"HSE06": 1, "r²SCAN": 12}, "largest_force_ev_per_angstrom": 0.017, "relaxed_positions_of_atoms_that_moved_over_0.15_angstrom": {"O13": [8.84, 3.01, 6.69], "O27": [6.61, 1.6, 6.1], "O28": [7.06, 5.04, 1.6], "O44": [6.93, 4.55, 4.81], "O64": [9.6, 5.05, 4.91], "Zr94": [7.98, 6.2, 4.16], "Cr108": [8.17, 2.97, 4.78]}}]}